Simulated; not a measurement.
{"material": "amorphous Al₀.₈P₀.₂O₁.₇ on Ge₇Sn", "family": "amorphous insulators on silicon, germanium and other cubic channels", "design": {"channel": "Ge7Sn", "host": "Al", "guest": "P", "share": 0.2, "nitrogen": 0}, "what": "one periodic stack of amorphous Al₀.₈P₀.₂O₁.₇ and Ge₇Sn(001), with two interfaces", "formula": "Al45Sn12Ge76O111P11", "method": "A stack is periodic, with two abrupt interfaces on Ge₇Sn(001), and has no native oxide, interlayer, hydrogen or fixed charge. The insulator has just enough extra anions to take the electrons of the faces' cut bonds. The channel is an unstrained, ordered cell of eight atoms, and not a random alloy. The insulator was melted and quenched between the faces by the learned potential PET-MAD, with every mass set to 25 u, under restraints that keep the channel whole, its back bonds free of anions, the anions apart and the film unpolarised. Then r²SCAN relaxed it for up to about eight steps at one k-point, with the channel's inner planes held, and lined up the two sides by the potentials at their atoms. The insulator's edges are medians over 6 cells of the glass alone, which PET-MAD quenched and r²SCAN relaxed. They are from PBE0 with 1/ε∞ of exact exchange, in one snapshot of PET-MAD's zero-point and 300 K vibrations. The channel's edges are HSE06's at r²SCAN's lattice, with the valence edge raised as spin–orbit coupling raises r²SCAN's. The code is our DFT code, but for the channel's lattice and spin–orbit shift and the glass's ε∞, which are VASP's.", "check_against_measurements": {"summary": "This method failed its check, against internal photoemission from one group on 12 channels and photoemission from seven groups on silicon. Between channels, a change in the insulator's conduction edge over the channel's valence edge was 0.68 eV off (root mean square), where 0.5 was allowed and predicting no change gives 0.70. A change of insulator was 0.69 eV off for electrons, against 0.64, and 0.87 for holes, against 0.92. Without silica, both were about twice as far off as predicting no change. Against internal photoemission, the conduction edges of insulators other than silica lay 0.5 eV too low on silicon, on average, and 0.5 eV too high on germanium. Barriers for holes were 0.7 eV too high on average, and Al₂O₃'s and HfO₂'s on silicon 0.9 to 2.3 eV too high. Nine of the alloy channels weren't compared, SiGe among them. The channel's gap, which the barrier for electrons subtracts, is unchecked, as are the density, the permittivity and the bonds.", "properties": {}}, "caveats": ["The potential feels no long-range field, and it sets where the ions near the interface end up, and so the interface's dipole. Melting eight pairs again in r²SCAN moved their mean barriers by up to 0.7 eV, and the standard errors leave that out.", "A stack has a gap if r²SCAN gives it over 0.3 eV at its one k-point. The others are averaged in, and the mean is unsound if they are the majority.", "By our own rule, a cell is partly crystallised if its cations' strongest Bragg peak is over half a perfect crystal's. Glassy ones have 0.15 to 0.4 of it, and some lie between.", "The hybrid's gaps of these glasses can miss those of real films by about 2 eV either way. Silica's is 9.9 eV against a measured 8.9 (Afanas'ev and Stesmans, 2000)."], "caution": "Some of these results are doubtful; see the notes after them.", "against_photoemission": "This very pair wasn't compared. In the check's Al₂O₃ on Ge₇Sn, the insulator's conduction edge over the channel's valence edge is within 0.1 eV of one group's measured value, and the barrier for holes is 0.97 eV above what follows from that group's gap of the insulator. This design may miss by another amount.", "this_stack": {"electron_barrier_ev": 2.786, "hole_barrier_ev": 5.311, "r2scan_gap_at_one_k_point_ev": 0.365}, "mean_of_all_stacks": {"electron_barrier_ev": 3.689, "hole_barrier_ev": 4.407, "percent_with_a_gap": 80.0}, "partly_crystallised": false, "strongest_bragg_peak_of_the_cations": 0.163, "mean_atom_of_the_channel_faces": {"bonds_to_insulator_anions": 2.188, "bonds_to_insulator_cations": 0.062, "bonds_along_the_face": 0.0, "share_with_under_four_bonds": 0.0}, "largest_force_left_ev_angstrom": 0.119, "quench_ps": 13.8, "structure_from_learned_potential": {"lattice_angstrom": [[11.592, 0.0, 0.0], [0.0, 11.592, 0.0], [0.0, 0.0, 32.567]], "sites_fractional": [["Ge", 0.9858, 0.9794, 0.4442], ["Ge", 0.2355, 0.2703, 0.4438], ["Ge", 0.9958, 0.4744, 0.4445], ["Ge", 0.2966, 0.8497, 0.4587], ["Ge", 0.5406, 0.9924, 0.4371], ["Ge", 0.7613, 0.3047, 0.4567], ["Ge", 0.5171, 0.5195, 0.4439], ["Ge", 0.7092, 0.7434, 0.4458], ["Ge", 0.116, 0.3739, 0.3938], ["Sn", 0.3885, 0.1359, 0.4066], ["Ge", 0.1371, 0.8816, 0.4022], ["Sn", 0.3519, 0.6429, 0.4092], ["Ge", 0.6365, 0.3912, 0.4001], ["Sn", 0.8588, 0.1399, 0.4091], ["Ge", 0.6297, 0.8632, 0.3894], ["Sn", 0.8795, 0.6367, 0.4079], ["Ge", 0.9932, 0.245, 0.3553], ["Ge", 0.2552, 0.0078, 0.3575], ["Ge", 0.0097, 0.7572, 0.3578], ["Ge", 0.2493, 0.5021, 0.3566], ["Ge", 0.5119, 0.2619, 0.3574], ["Ge", 0.7531, 0.0022, 0.3555], ["Ge", 0.4914, 0.7419, 0.3546], ["Ge", 0.758, 0.5081, 0.3561], ["Ge", 0.125, 0.125, 0.3129], ["Ge", 0.375, 0.375, 0.3129], ["Ge", 0.125, 0.625, 0.3129], ["Ge", 0.375, 0.875, 0.3129], ["Ge", 0.625, 0.125, 0.3129], ["Ge", 0.875, 0.375, 0.3129], ["Ge", 0.625, 0.625, 0.3129], ["Ge", 0.875, 0.875, 0.3129], ["Ge", 0.0041, 0.9959, 0.2699], ["Ge", 0.2459, 0.2541, 0.2699], ["Ge", 0.0041, 0.4959, 0.2699], ["Ge", 0.2459, 0.7541, 0.2699], ["Ge", 0.5041, 0.9959, 0.2699], ["Ge", 0.7459, 0.2541, 0.2699], ["Ge", 0.5041, 0.4959, 0.2699], ["Ge", 0.7459, 0.7541, 0.2699], ["Ge", 0.125, 0.375, 0.2239], ["Sn", 0.375, 0.125, 0.2239], ["Ge", 0.125, 0.875, 0.2239], ["Sn", 0.375, 0.625, 0.2239], ["Ge", 0.625, 0.375, 0.2239], ["Sn", 0.875, 0.125, 0.2239], ["Ge", 0.625, 0.875, 0.2239], ["Sn", 0.875, 0.625, 0.2239], ["Ge", 0.0041, 0.2541, 0.178], ["Ge", 0.2459, 0.9959, 0.178], ["Ge", 0.0041, 0.7541, 0.178], ["Ge", 0.2459, 0.4959, 0.178], ["Ge", 0.5041, 0.2541, 0.178], ["Ge", 0.7459, 0.9959, 0.178], ["Ge", 0.5041, 0.7541, 0.178], ["Ge", 0.7459, 0.4959, 0.178], ["Ge", 0.125, 0.125, 0.135], ["Ge", 0.375, 0.375, 0.135], ["Ge", 0.125, 0.625, 0.135], ["Ge", 0.375, 0.875, 0.135], ["Ge", 0.625, 0.125, 0.135], ["Ge", 0.875, 0.375, 0.135], ["Ge", 0.625, 0.625, 0.135], ["Ge", 0.875, 0.875, 0.135], ["Ge", 0.0083, 0.9909, 0.0937], ["Ge", 0.2492, 0.2516, 0.0905], ["Ge", 0.9998, 0.5004, 0.0884], ["Ge", 0.2553, 0.7443, 0.0909], ["Ge", 0.4945, 0.0045, 0.0938], ["Ge", 0.7467, 0.2559, 0.0883], ["Ge", 0.4996, 0.4994, 0.0882], ["Ge", 0.7499, 0.7527, 0.0906], ["Ge", 0.1274, 0.3733, 0.0454], ["Sn", 0.3968, 0.1445, 0.0412], ["Ge", 0.1347, 0.8723, 0.0506], ["Sn", 0.3729, 0.6235, 0.0362], ["Ge", 0.6179, 0.3795, 0.0393], ["Sn", 0.8844, 0.1167, 0.0462], ["Ge", 0.6159, 0.8812, 0.0531], ["Sn", 0.8746, 0.6313, 0.0377], ["Ge", 0.9996, 0.2592, 0.9982], ["Ge", 0.2278, 0.0214, 0.0073], ["Ge", 0.0297, 0.766, 0.9979], ["Ge", 0.2702, 0.4494, 0.9934], ["Ge", 0.5504, 0.2317, 0.9801], ["Ge", 0.7259, 0.001, 0.0051], ["Ge", 0.5112, 0.7779, 0.999], ["Ge", 0.6938, 0.5512, 0.9914], ["O", 0.2996, 0.2459, 0.6793], ["O", 0.6545, 0.4172, 0.789], ["O", 0.2984, 0.5457, 0.8099], ["Al", 0.7412, 0.5636, 0.5868], ["O", 0.2599, 0.7791, 0.5029], ["Al", 0.6096, 0.4108, 0.5268], ["O", 0.0096, 0.9137, 0.6838], ["O", 0.7064, 0.5178, 0.5398], ["O", 0.1922, 0.4745, 0.9493], ["Al", 0.8776, 0.5774, 0.8192], ["Al", 0.9683, 0.2136, 0.6409], ["O", 0.2185, 0.3042, 0.8093], ["O", 0.6054, 0.6721, 0.9758], ["Al", 0.8286, 0.0082, 0.586], ["O", 0.2823, 0.5498, 0.5264], ["Al", 0.1363, 0.6274, 0.8396], ["O", 0.4723, 0.3144, 0.8097], ["O", 0.5302, 0.3812, 0.5719], ["O", 0.5677, 0.9616, 0.5428], ["O", 0.5912, 0.6513, 0.4576], ["O", 0.1005, 0.523, 0.4839], ["O", 0.6759, 0.1344, 0.9792], ["O", 0.5691, 0.0509, 0.7455], ["O", 0.8748, 0.9276, 0.8895], ["O", 0.4341, 0.5005, 0.6812], ["O", 0.114, 0.4776, 0.755], ["O", 0.4981, 0.1163, 0.5905], ["O", 0.463, 0.8876, 0.9655], ["O", 0.2716, 0.0065, 0.4784], ["Al", 0.5989, 0.9437, 0.7825], ["Al", 0.8602, 0.8683, 0.7976], ["O", 0.6872, 0.022, 0.6049], ["O", 0.7364, 0.5216, 0.9375], ["O", 0.7377, 0.9707, 0.805], ["O", 0.8293, 0.7468, 0.6722], ["Al", 0.1381, 0.8792, 0.8058], ["Al", 0.4597, 0.2679, 0.5961], ["O", 0.4954, 0.7314, 0.7033], ["O", 0.8369, 0.1563, 0.759], ["O", 0.6184, 0.8096, 0.7602], ["P", 0.9586, 0.1895, 0.745], ["O", 0.4121, 0.0645, 0.6942], ["O", 0.1237, 0.4769, 0.6213], ["Al", 0.2222, 0.1488, 0.5922], ["O", 0.8904, 0.8702, 0.6018], ["O", 0.0633, 0.3339, 0.8605], ["Al", 0.3491, 0.2849, 0.7816], ["O", 0.8596, 0.7317, 0.8245], ["O", 0.2519, 0.0059, 0.9511], ["P", 0.1867, 0.7629, 0.624], ["O", 0.3718, 0.1418, 0.7639], ["O", 0.6877, 0.4901, 0.6315], ["O", 0.2716, 0.3871, 0.4784], ["O", 0.467, 0.7383, 0.5475], ["O", 0.6869, 0.2962, 0.502], ["Al", 0.7792, 0.1203, 0.8072], ["O", 0.6106, 0.3698, 0.8619], ["O", 0.0756, 0.7003, 0.6376], ["P", 0.3784, 0.9127, 0.8408], ["Al", 0.3424, 0.4985, 0.8671], ["O", 0.3654, 0.3392, 0.9709], ["Al", 0.4147, 0.3501, 0.693], ["Al", 0.3555, 0.2625, 0.925], ["O", 0.4531, 0.1479, 0.938], ["O", 0.4563, 0.8835, 0.4701], ["O", 0.193, 0.0656, 0.6952], ["Al", 0.005, 0.9326, 0.6306], ["O", 0.2752, 0.6377, 0.7254], ["O", 0.6606, 0.21, 0.8139], ["O", 0.687, 0.7143, 0.5957], ["O", 0.8252, 0.0217, 0.5346], ["Al", 0.9445, 0.7947, 0.8671], ["O", 0.4863, 0.645, 0.7732], ["Al", 0.9809, 0.36, 0.9069], ["Al", 0.9851, 0.5378, 0.7304], ["O", 0.9846, 0.5121, 0.9184], ["P", 0.2969, 0.1163, 0.6745], ["P", 0.5649, 0.0016, 0.5882], ["O", 0.1203, 0.6951, 0.9636], ["O", 0.7425, 0.3899, 0.7078], ["O", 0.2156, 0.5685, 0.8809], ["Al", 0.8221, 0.7454, 0.6205], ["P", 0.5664, 0.7, 0.7412], ["O", 0.8658, 0.8976, 0.4597], ["P", 0.471, 0.1284, 0.7327], ["O", 0.661, 0.6133, 0.7321], ["O", 0.0578, 0.9982, 0.495], ["O", 0.2355, 0.7144, 0.5843], ["Al", 0.7774, 0.2337, 0.9475], ["O", 0.0403, 0.0627, 0.8962], ["P", 0.171, 0.0648, 0.501], ["Al", 0.0753, 0.3865, 0.8029], ["O", 0.0646, 0.7119, 0.877], ["O", 0.1571, 0.8826, 0.7503], ["O", 0.9918, 0.2968, 0.77], ["Al", 0.1311, 0.1191, 0.9356], ["Al", 0.3168, 0.6925, 0.5405], ["O", 0.3775, 0.7815, 0.8374], ["Al", 0.0077, 0.5614, 0.6337], ["Al", 0.4005, 0.9945, 0.936], ["Al", 0.7073, 0.4086, 0.8998], ["O", 0.8738, 0.3218, 0.6306], ["O", 0.9374, 0.5069, 0.6794], ["O", 0.8829, 0.6068, 0.6037], ["O", 0.0455, 0.2607, 0.9425], ["Al", 0.2653, 0.5123, 0.7563], ["O", 0.3356, 0.3549, 0.8811], ["O", 0.195, 0.075, 0.5468], ["O", 0.1122, 0.1163, 0.9901], ["O", 0.8575, 0.7308, 0.9105], ["O", 0.9635, 0.8772, 0.9695], ["O", 0.2806, 0.7525, 0.657], ["O", 0.5054, 0.449, 0.4899], ["O", 0.1596, 0.7264, 0.7991], ["Al", 0.5386, 0.8353, 0.5137], ["O", 0.5108, 0.247, 0.7199], ["O", 0.8573, 0.3095, 0.9848], ["O", 0.8631, 0.5326, 0.7664], ["O", 0.1038, 0.2301, 0.6124], ["O", 0.6592, 0.0432, 0.4653], ["O", 0.4679, 0.572, 0.8626], ["O", 0.4016, 0.9561, 0.8838], ["O", 0.1431, 0.3876, 0.5413], ["O", 0.8827, 0.8733, 0.7474], ["Al", 0.1206, 0.5919, 0.925], ["O", 0.2968, 0.0746, 0.6303], ["Al", 0.7248, 0.4813, 0.7473], ["O", 0.4756, 0.9569, 0.813], ["Al", 0.3867, 0.6481, 0.6775], ["O", 0.5131, 0.8963, 0.6115], ["Al", 0.7605, 0.9599, 0.4937], ["O", 0.6832, 0.8215, 0.4948], ["O", 0.8951, 0.381, 0.468], ["Al", 0.8431, 0.8576, 0.9398], ["O", 0.6386, 0.3076, 0.9393], ["O", 0.2573, 0.9535, 0.8268], ["P", 0.6013, 0.3288, 0.8181], ["O", 0.1456, 0.8887, 0.6162], ["O", 0.9969, 0.8969, 0.8248], ["O", 0.9695, 0.204, 0.698], ["O", 0.7218, 0.9059, 0.963], ["O", 0.0273, 0.6866, 0.7248], ["O", 0.0395, 0.0888, 0.757], ["O", 0.3051, 0.2772, 0.587], ["Al", 0.9256, 0.7962, 0.7065], ["Al", 0.8515, 0.5825, 0.9092], ["O", 0.8771, 0.1152, 0.8488], ["O", 0.4877, 0.33, 0.6442], ["O", 0.8333, 0.3215, 0.9032], ["O", 0.8437, 0.106, 0.926], ["Al", 0.1704, 0.3632, 0.5942], ["Al", 0.5362, 0.7453, 0.599], ["P", 0.1986, 0.4621, 0.5085], ["Al", 0.8048, 0.42, 0.6619], ["Al", 0.0892, 0.9885, 0.7212], ["Al", 0.4227, 0.6469, 0.8205], ["O", 0.0258, 0.5286, 0.8232], ["O", 0.1533, 0.1856, 0.4813], ["O", 0.9401, 0.0715, 0.6196], ["O", 0.2354, 0.1855, 0.9033], ["Al", 0.2054, 0.2837, 0.8636], ["O", 0.8028, 0.5233, 0.8622], ["P", 0.9104, 0.0596, 0.8896], ["O", 0.4735, 0.6293, 0.6252], ["Al", 0.1637, 0.7293, 0.7438], ["Al", 0.5313, 0.4786, 0.634], ["O", 0.3394, 0.3872, 0.7421]]}, "structure_after_r2scan": {"lattice_angstrom": [[11.592, 0.0, 0.0], [0.0, 11.592, 0.0], [0.0, 0.0, 32.567]], "sites_fractional": [["Ge", 0.9789, 0.9783, 0.4452], ["Ge", 0.2287, 0.2646, 0.4442], ["Ge", 0.9889, 0.4679, 0.445], ["Ge", 0.2859, 0.8409, 0.4589], ["Ge", 0.532, 0.9885, 0.439], ["Ge", 0.7544, 0.3037, 0.4566], ["Ge", 0.5094, 0.5178, 0.4457], ["Ge", 0.7013, 0.7387, 0.4459], ["Ge", 0.1119, 0.3703, 0.3944], ["Sn", 0.388, 0.1381, 0.4074], ["Ge", 0.1339, 0.8891, 0.4029], ["Sn", 0.3469, 0.6388, 0.4105], ["Ge", 0.6337, 0.3966, 0.4016], ["Sn", 0.8552, 0.1389, 0.4097], ["Ge", 0.6228, 0.8625, 0.3906], ["Sn", 0.878, 0.6363, 0.4095], ["Ge", 0.9901, 0.2421, 0.355], ["Ge", 0.2555, 0.0091, 0.3575], ["Ge", 0.0111, 0.757, 0.3587], ["Ge", 0.2468, 0.4996, 0.3567], ["Ge", 0.5136, 0.2639, 0.3573], ["Ge", 0.7504, 0.9993, 0.3559], ["Ge", 0.4876, 0.738, 0.355], ["Ge", 0.7578, 0.5078, 0.3562], ["Ge", 0.125, 0.125, 0.3129], ["Ge", 0.375, 0.375, 0.3129], ["Ge", 0.125, 0.625, 0.3129], ["Ge", 0.375, 0.875, 0.3129], ["Ge", 0.625, 0.125, 0.3129], ["Ge", 0.875, 0.375, 0.3129], ["Ge", 0.625, 0.625, 0.3129], ["Ge", 0.875, 0.875, 0.3129], ["Ge", 0.0041, 0.9959, 0.2699], ["Ge", 0.2459, 0.2541, 0.2699], ["Ge", 0.0041, 0.4959, 0.2699], ["Ge", 0.2459, 0.7541, 0.2699], ["Ge", 0.5041, 0.9959, 0.2699], ["Ge", 0.7459, 0.2541, 0.2699], ["Ge", 0.5041, 0.4959, 0.2699], ["Ge", 0.7459, 0.7541, 0.2699], ["Ge", 0.125, 0.375, 0.2239], ["Sn", 0.375, 0.125, 0.2239], ["Ge", 0.125, 0.875, 0.2239], ["Sn", 0.375, 0.625, 0.2239], ["Ge", 0.625, 0.375, 0.2239], ["Sn", 0.875, 0.125, 0.2239], ["Ge", 0.625, 0.875, 0.2239], ["Sn", 0.875, 0.625, 0.2239], ["Ge", 0.0041, 0.2541, 0.178], ["Ge", 0.2459, 0.9959, 0.178], ["Ge", 0.0041, 0.7541, 0.178], ["Ge", 0.2459, 0.4959, 0.178], ["Ge", 0.5041, 0.2541, 0.178], ["Ge", 0.7459, 0.9959, 0.178], ["Ge", 0.5041, 0.7541, 0.178], ["Ge", 0.7459, 0.4959, 0.178], ["Ge", 0.125, 0.125, 0.135], ["Ge", 0.375, 0.375, 0.135], ["Ge", 0.125, 0.625, 0.135], ["Ge", 0.375, 0.875, 0.135], ["Ge", 0.625, 0.125, 0.135], ["Ge", 0.875, 0.375, 0.135], ["Ge", 0.625, 0.625, 0.135], ["Ge", 0.875, 0.875, 0.135], ["Ge", 0.0086, 0.9895, 0.0941], ["Ge", 0.2484, 0.2506, 0.0907], ["Ge", 0.0015, 0.4983, 0.0889], ["Ge", 0.2553, 0.7418, 0.0915], ["Ge", 0.496, 0.0022, 0.0951], ["Ge", 0.7473, 0.254, 0.0886], ["Ge", 0.5002, 0.4973, 0.0884], ["Ge", 0.7508, 0.7509, 0.0913], ["Ge", 0.1217, 0.3665, 0.0455], ["Sn", 0.3893, 0.1317, 0.0421], ["Ge", 0.1313, 0.8657, 0.0516], ["Sn", 0.3698, 0.6178, 0.0363], ["Ge", 0.6173, 0.376, 0.04], ["Sn", 0.88, 0.1089, 0.0468], ["Ge", 0.6129, 0.8754, 0.0551], ["Sn", 0.8739, 0.6274, 0.038], ["Ge", 0.9877, 0.2534, 0.0008], ["Ge", 0.2242, 0.0104, 0.0083], ["Ge", 0.0261, 0.7599, 0.9993], ["Ge", 0.2642, 0.4429, 0.9951], ["Ge", 0.5382, 0.2288, 0.9856], ["Ge", 0.7191, 0.9962, 0.008], ["Ge", 0.5086, 0.7718, 0.0015], ["Ge", 0.6928, 0.5449, 0.9949], ["O", 0.2875, 0.2302, 0.6821], ["O", 0.6439, 0.4017, 0.7917], ["O", 0.2992, 0.5289, 0.811], ["Al", 0.7331, 0.5512, 0.5902], ["O", 0.2512, 0.7796, 0.5054], ["Al", 0.601, 0.4037, 0.5281], ["O", 0.0036, 0.8971, 0.685], ["O", 0.6969, 0.5084, 0.5433], ["O", 0.1873, 0.4651, 0.9505], ["Al", 0.865, 0.5665, 0.8214], ["Al", 0.9612, 0.2008, 0.6426], ["O", 0.2084, 0.2921, 0.812], ["O", 0.6078, 0.6678, 0.9798], ["Al", 0.8209, 0.9943, 0.5883], ["O", 0.2752, 0.5453, 0.5257], ["Al", 0.1195, 0.6164, 0.8425], ["O", 0.463, 0.2977, 0.8122], ["O", 0.5216, 0.3735, 0.5753], ["O", 0.5585, 0.9462, 0.5444], ["O", 0.5845, 0.6489, 0.4611], ["O", 0.0918, 0.5141, 0.4855], ["O", 0.6665, 0.1304, 0.984], ["O", 0.5556, 0.036, 0.7481], ["O", 0.8636, 0.9181, 0.8925], ["O", 0.4192, 0.4828, 0.6802], ["O", 0.1047, 0.4646, 0.7582], ["O", 0.4905, 0.1017, 0.5919], ["O", 0.4577, 0.8797, 0.9676], ["O", 0.2662, 0.004, 0.4784], ["Al", 0.5926, 0.9263, 0.7829], ["Al", 0.856, 0.8575, 0.7997], ["O", 0.6785, 0.0063, 0.6068], ["O", 0.726, 0.5121, 0.9402], ["O", 0.7305, 0.9559, 0.8061], ["O", 0.8182, 0.7343, 0.6762], ["Al", 0.1311, 0.8656, 0.8082], ["Al", 0.4526, 0.253, 0.5974], ["O", 0.4857, 0.7135, 0.7049], ["O", 0.8289, 0.1418, 0.7614], ["O", 0.6233, 0.8012, 0.7555], ["P", 0.9503, 0.177, 0.7472], ["O", 0.3975, 0.0479, 0.6971], ["O", 0.1146, 0.4604, 0.6247], ["Al", 0.2144, 0.1367, 0.5933], ["O", 0.8816, 0.8566, 0.6051], ["O", 0.0525, 0.3225, 0.863], ["Al", 0.3388, 0.2721, 0.784], ["O", 0.85, 0.7217, 0.8267], ["O", 0.2442, 0.992, 0.9524], ["P", 0.1794, 0.7468, 0.6253], ["O", 0.3605, 0.1281, 0.7668], ["O", 0.6784, 0.4741, 0.6341], ["O", 0.2646, 0.3794, 0.4799], ["O", 0.4595, 0.7277, 0.5481], ["O", 0.6805, 0.2923, 0.5026], ["Al", 0.7699, 0.1061, 0.8093], ["O", 0.6014, 0.3546, 0.8646], ["O", 0.069, 0.6845, 0.6399], ["P", 0.3718, 0.895, 0.844], ["Al", 0.3321, 0.4847, 0.8679], ["O", 0.3619, 0.3325, 0.9732], ["Al", 0.4044, 0.334, 0.694], ["Al", 0.3474, 0.2525, 0.9277], ["O", 0.4424, 0.138, 0.9412], ["O", 0.4477, 0.875, 0.4704], ["O", 0.1791, 0.0493, 0.6965], ["Al", 0.9987, 0.9192, 0.6322], ["O", 0.2664, 0.6233, 0.7282], ["O", 0.6513, 0.195, 0.8165], ["O", 0.6791, 0.7012, 0.5993], ["O", 0.8173, 0.0099, 0.5371], ["Al", 0.9336, 0.7847, 0.8704], ["O", 0.4808, 0.6594, 0.779], ["Al", 0.969, 0.3488, 0.9094], ["Al", 0.9756, 0.5243, 0.7333], ["O", 0.9742, 0.5007, 0.9213], ["P", 0.2836, 0.1007, 0.6765], ["P", 0.5567, 0.9862, 0.5895], ["O", 0.1144, 0.6834, 0.9657], ["O", 0.7356, 0.3738, 0.7106], ["O", 0.2028, 0.5527, 0.8812], ["Al", 0.8126, 0.7328, 0.6244], ["P", 0.5588, 0.6906, 0.7428], ["O", 0.8607, 0.8945, 0.4607], ["P", 0.4577, 0.1133, 0.735], ["O", 0.6438, 0.5932, 0.7363], ["O", 0.0524, 0.9925, 0.4958], ["O", 0.2274, 0.698, 0.5857], ["Al", 0.7654, 0.2271, 0.9512], ["O", 0.028, 0.0531, 0.8999], ["P", 0.1655, 0.0599, 0.5009], ["Al", 0.0646, 0.3739, 0.8056], ["O", 0.052, 0.6991, 0.8807], ["O", 0.1498, 0.8685, 0.7529], ["O", 0.9805, 0.2845, 0.7727], ["Al", 0.1213, 0.1094, 0.9389], ["Al", 0.3079, 0.6865, 0.5408], ["O", 0.3636, 0.7639, 0.8465], ["Al", 0.9996, 0.5463, 0.6366], ["Al", 0.3939, 0.986, 0.9378], ["Al", 0.6935, 0.3979, 0.9034], ["O", 0.866, 0.3086, 0.633], ["O", 0.9287, 0.493, 0.6825], ["O", 0.8737, 0.5937, 0.608], ["O", 0.0337, 0.2503, 0.9453], ["Al", 0.2569, 0.4977, 0.7584], ["O", 0.3261, 0.3423, 0.8832], ["O", 0.1891, 0.0691, 0.5471], ["O", 0.1121, 0.1094, 0.9934], ["O", 0.8463, 0.7207, 0.9136], ["O", 0.9575, 0.8697, 0.9707], ["O", 0.2737, 0.7361, 0.6583], ["O", 0.4976, 0.4464, 0.4921], ["O", 0.1509, 0.7122, 0.8022], ["Al", 0.5319, 0.8222, 0.5128], ["O", 0.4989, 0.2305, 0.7215], ["O", 0.847, 0.3087, 0.9869], ["O", 0.8517, 0.5201, 0.7687], ["O", 0.0961, 0.2176, 0.6139], ["O", 0.6492, 0.0361, 0.4684], ["O", 0.4588, 0.5572, 0.8661], ["O", 0.3981, 0.9514, 0.8849], ["O", 0.1402, 0.383, 0.5435], ["O", 0.8922, 0.8669, 0.7504], ["Al", 0.1113, 0.5805, 0.9267], ["O", 0.2858, 0.0611, 0.6321], ["Al", 0.7147, 0.4646, 0.7499], ["O", 0.4705, 0.9246, 0.8142], ["Al", 0.3809, 0.6318, 0.6769], ["O", 0.5043, 0.8821, 0.6133], ["Al", 0.7544, 0.953, 0.4948], ["O", 0.6787, 0.8148, 0.4959], ["O", 0.8903, 0.3741, 0.4692], ["Al", 0.8337, 0.8477, 0.9429], ["O", 0.6261, 0.3007, 0.9431], ["O", 0.2523, 0.9373, 0.8288], ["P", 0.5913, 0.3133, 0.8208], ["O", 0.1386, 0.8726, 0.6178], ["O", 0.9907, 0.8839, 0.8284], ["O", 0.9605, 0.1917, 0.7004], ["O", 0.7149, 0.9015, 0.9658], ["O", 0.0184, 0.6726, 0.728], ["O", 0.0329, 0.078, 0.7595], ["O", 0.2981, 0.2649, 0.5893], ["Al", 0.9192, 0.7832, 0.7089], ["Al", 0.8411, 0.5719, 0.9118], ["O", 0.8661, 0.1029, 0.8513], ["O", 0.4801, 0.3105, 0.646], ["O", 0.821, 0.3128, 0.906], ["O", 0.8309, 0.0987, 0.9286], ["Al", 0.1631, 0.351, 0.5957], ["Al", 0.5279, 0.7318, 0.5993], ["P", 0.1919, 0.4555, 0.5092], ["Al", 0.7954, 0.405, 0.6644], ["Al", 0.0762, 0.9723, 0.7242], ["Al", 0.4146, 0.6354, 0.8247], ["O", 0.0123, 0.5165, 0.8256], ["O", 0.145, 0.1811, 0.4818], ["O", 0.9331, 0.058, 0.622], ["O", 0.2244, 0.1767, 0.9067], ["Al", 0.195, 0.2725, 0.8664], ["O", 0.791, 0.515, 0.8646], ["P", 0.8985, 0.0504, 0.8928], ["O", 0.467, 0.6146, 0.6258], ["Al", 0.1561, 0.7148, 0.7465], ["Al", 0.5211, 0.4586, 0.632], ["O", 0.3316, 0.3728, 0.7439]]}, "definitions": "The barrier for holes is the channel's valence edge less the insulator's, and that for electrons is the insulator's conduction edge less the channel's. By our own rule, the glass's valence edge passes over one filled level for every 20 anions, which in oxides usually puts it 0.2 to 0.7 eV under the highest, and with nitrogen can put it further. Its conduction edge passes over up to as many empty levels that are spread over fewer than ten atoms.", "notes_on_the_results": {"caveats": ["The channel has next to no gap in this calculation, and any that the real one has would lower the barrier for electrons."]}, "run_times": ["r²SCAN and HSE06 on the channel's crystal in our DFT code (8 atoms): 55 s on 16 vCPUs (Intel Xeon).", "melt, quench and vibrations of the glass with PET-MAD, 6 runs (119 atoms): 1,137 to 1,260 s each on 4 vCPUs (Intel Xeon).", "r²SCAN relaxation of the glass in our DFT code, 6 runs (119 atoms): 108 to 383 s each on 16 vCPUs (AMD EPYC, Intel Xeon).", "levels of the glass in our DFT code, once with HSE06 and twice with dielectric-dependent PBE0, 6 runs (119 atoms): 293 to 445 s each on 16 vCPUs (AMD EPYC).", "melt and quench of the insulator on the channel with PET-MAD, 10 runs (255 atoms): 953 to 1,675 s each on 16 vCPUs (AMD EPYC).", "r²SCAN relaxation of the stack in our DFT code, 10 runs (255 atoms): 288 to 843 s each on 16 vCPUs (AMD EPYC, Intel Xeon)."]}